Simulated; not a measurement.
{"material": "amorphous SiO₂/largely crystalline HfO₂ with an oxide layer of 75% Ac and 25% Ga", "family": "dipole layers between amorphous silica and largely crystalline hafnia", "design": {"dopant": "Ac", "codopant": "Ga", "share": 25}, "added_cations_1e14_per_cm2": {"Ac": 5.44, "Ga": 1.81}, "method": "Learned potentials made this structure. NEP89 quenched the two films, and PET-MAD relaxed them, and then, with every mass set to 25 u, melted the middle of the stack at 5000 K, held it at 3200 K for 4.5 ps, cooled it to 1400 K in 9 ps and then to 100 K, and relaxed it. r²SCAN at 500 eV (PAW, Γ point, dipole correction) then relaxed it for up to 12 steps, towards 0.12 eV/Å. Atoms tagged 0 stayed where the potentials put them, and those tagged 2 moved as one body. The undoped stacks' and crystalline oxides' values were calculated beforehand in the DFT code, with the same PAW files. A threshold shift is the vacuum step of a blank, which is the same stack with a layer of HfO₂, less this stack's.", "check_against_measurements": "This method missed its check: for six elements, differences between mean shifts were 0.32 V off, where 0.25 was allowed and predicting no change gives 0.44. That supports a large change's direction, and not its size. The other quantities are unchecked. No measured shift was compared for Ac. No measured shift was compared for Ga.", "limits": "There is no silicon channel, gate metal or fixed charge, and the layer was put at the interface by hand. The potentials have no explicit long-range electrostatics. PET-MAD's energies favour large dipoles more than r²SCAN's do, so it probably exaggerates differences between layers. The slab's free faces can set its gap. The melt's height is fixed by an assumed volume for each oxide, which the added thickness mostly repeats.", "note": "This is one small glass. Its step scatters from glass to glass by 0.6 to 1.2 V, depending on the layer, so only the mean of many is a prediction. A state's shares are as the DFT code divides it among the atoms, and another division would give other shares.", "zero_of_the_shifts": "The blank only adds HfO₂ to HfO₂, which should shift nothing, yet its vacuum step lies 0.26 ± 0.05 V from that of the stack with no layer, for an unknown cause. So the zero of these shifts is unsure by about that much, and those from the blank were mostly more negative than the measured ones.", "threshold_shift_of_all_cells_V": {"mean": -0.491, "standard_error": 0.072, "cells": 126, "mean_from_the_stack_with_no_layer": -0.238}, "r2SCAN": {"vacuum_step_hafnia_less_silica_eV": -0.369, "slab_gap_eV": 4.158, "highest_filled_state_shares": {"O": 0.95, "Si": 0.0, "Hf": 0.04, "Ac": 0.0, "Ga": 0.0}, "lowest_empty_state_shares": {"O": 0.67, "Si": 0.1, "Hf": 0.02, "Ac": 0.14, "Ga": 0.07}, "threshold_shift_V": -1.461, "largest_force_left_eV_per_angstrom": 0.102, "dopants": {"Ac": {"effective_coordination_number": 5.72, "oxygen_bond_angstrom": 2.542, "share_of_its_oxygens_on_Si": 0.55, "share_of_its_oxygens_on_Hf": 0.48}, "Ga": {"effective_coordination_number": 3.95, "oxygen_bond_angstrom": 1.863, "share_of_its_oxygens_on_Si": 0.5, "share_of_its_oxygens_on_Hf": 0.17}}, "Si_O_Si_bridges": 41, "oxygens_on_one_Si": 15, "O_O_bonds": 0}, "structure_from_the_learned_potentials": {"cell_angstrom": [10.5, 10.5, 29.0], "elements": "O O Si O O Si O O O O Si Si O Si O O Si Si Si O Si O O O Si Si O O O O Si Si O O O O Si O O O O O Si O Si Si O Si O O O O Si O O O O O O O O Si O Si Si Si O O Si O O O O O Hf O O O O O O Hf Hf Hf Hf O Hf Hf O O O O O O O Hf O Hf O O O O O O Hf O Hf Hf O O Hf O Hf O O O O O Hf Hf Hf O O Hf O O O Hf O O O Hf Hf O O Hf O O O O Hf Hf O O O O Ac Ac Ac Ac O O O O Ga Ac Ga O O O Ac O O O", "tags": "10011100110111100111001010010100011010000001010000110001011001111111010121122121211112211111222221211221122211222122111111112222111221221211222211111111111111111111", "positions_angstrom": [[8.547, 7.29, 10.896], [4.109, 6.675, 7.168], [1.584, 4.051, 7.692], [3.798, 0.84, 18.178], [6.462, 7.59, 12.67], [2.414, 5.547, 10.385], [2.352, 7.379, 5.415], [8.678, 5.124, 7.309], [2.586, 1.662, 9.77], [5.387, 3.35, 9.894], [1.629, 8.667, 6.136], [7.487, 6.579, 11.909], [0.196, 4.869, 13.934], [1.654, 8.544, 9.369], [7.287, 2.017, 11.094], [1.655, 8.47, 7.762], [7.398, 9.168, 8.225], [1.83, 4.987, 14.234], [9.199, 4.453, 13.346], [4.926, 2.403, 12.239], [3.836, 0.393, 5.993], [2.869, 3.189, 7.224], [2.83, 6.26, 13.935], [0.127, 3.354, 7.527], [4.421, 0.207, 15.104], [7.943, 5.652, 5.945], [7.91, 9.407, 5.125], [0.159, 8.857, 9.972], [6.96, 10.434, 7.304], [2.076, 7.132, 10.105], [5.672, 6.67, 7.588], [6.789, 10.482, 5.684], [5.194, 10.15, 5.443], [2.903, 9.587, 9.718], [4.777, 10.168, 13.631], [5.534, 3.272, 6.35], [9.151, 8.822, 10.648], [0.074, 8.82, 5.648], [6.182, 8.06, 8.284], [6.534, 6.389, 6.257], [7.602, 4.289, 5.072], [2.514, 9.981, 5.742], [3.943, 3.288, 5.994], [5.027, 0.734, 10.083], [9.007, 8.393, 5.85], [1.478, 9.363, 15.55], [3.984, 0.674, 7.599], [2.973, 6.073, 6.162], [8.116, 2.613, 6.975], [3.692, 1.853, 5.24], [6.57, 5.424, 11.168], [1.83, 4.499, 9.268], [9.042, 3.619, 7.823], [3.614, 4.779, 5.34], [7.008, 1.477, 5.039], [0.498, 10.073, 16.608], [8.846, 6.849, 5.298], [1.883, 4.936, 11.753], [8.292, 5.796, 13.114], [8.65, 8.45, 7.449], [5.913, 5.393, 8.556], [3.6, 0.574, 9.221], [8.667, 3.515, 9.384], [8.769, 2.623, 10.744], [5.657, 2.055, 10.846], [5.495, 4.938, 10.03], [9.165, 9.48, 12.106], [4.075, 5.623, 10.48], [7.038, 2.917, 5.809], [8.022, 9.524, 9.677], [1.665, 5.462, 6.914], [9.33, 3.727, 11.888], [0.43, 5.996, 23.954], [8.963, 4.234, 18.255], [2.718, 4.432, 19.685], [8.07, 7.738, 21.946], [5.35, 0.742, 22.141], [5.005, 5.405, 16.069], [8.115, 2.486, 23.9], [4.113, 9.482, 20.146], [0.425, 2.496, 23.959], [5.354, 9.486, 18.216], [2.963, 7.646, 19.716], [10.43, 9.78, 18.532], [6.552, 5.908, 17.286], [0.423, 9.499, 23.961], [6.823, 4.237, 23.527], [8.173, 7.72, 19.831], [9.273, 9.589, 20.322], [1.053, 1.136, 18.894], [6.408, 3.999, 18.131], [9.474, 7.996, 18.266], [8.07, 4.235, 21.942], [8.115, 9.482, 23.906], [5.35, 4.242, 22.137], [1.572, 7.748, 23.532], [0.1, 0.744, 22.143], [2.724, 0.539, 19.83], [2.82, 7.753, 21.945], [3.705, 3.779, 18.081], [6.312, 0.832, 18.36], [8.07, 0.734, 21.947], [5.35, 7.745, 22.139], [9.149, 2.501, 20.284], [5.214, 2.486, 18.746], [0.098, 7.747, 22.145], [4.234, 2.493, 22.426], [6.821, 7.738, 23.53], [8.426, 3.425, 14.35], [4.484, 1.839, 15.302], [1.57, 0.747, 23.535], [8.12, 5.982, 23.9], [9.486, 2.491, 22.429], [1.912, 5.137, 15.921], [5.674, 2.49, 23.954], [2.866, 9.498, 23.905], [2.624, 3.566, 14.047], [8.992, 0.732, 18.307], [7.756, 4.323, 19.844], [3.476, 6.789, 16.031], [10.044, 2.534, 18.451], [1.61, 9.227, 19.545], [3.992, 5.956, 20.299], [7.705, 0.702, 19.879], [2.821, 4.245, 21.941], [2.871, 5.997, 23.896], [2.868, 2.5, 23.903], [9.488, 5.991, 22.428], [3.901, 7.857, 17.909], [10.309, 2.498, 16.408], [4.641, 7.829, 14.889], [9.484, 9.494, 22.432], [6.819, 0.737, 23.532], [6.906, 6.195, 19.316], [5.677, 5.991, 23.951], [4.238, 5.994, 22.423], [9.186, 5.97, 20.347], [0.1, 4.242, 22.143], [1.746, 6.217, 19.059], [6.488, 8.012, 17.349], [1.575, 4.244, 23.53], [4.233, 9.494, 22.43], [5.673, 9.49, 23.958], [2.821, 0.751, 21.948], [6.792, 9.291, 19.713], [1.737, 7.869, 16.123], [5.136, 3.714, 14.075], [1.44, 2.505, 11.6], [2.289, 2.445, 16.499], [7.139, 8.614, 15.076], [2.838, 10.344, 15.499], [6.6, 2.535, 20.227], [0.915, 9.242, 14.037], [0.212, 1.523, 13.622], [9.388, 1.913, 14.931], [4.067, 8.124, 12.659], [10.026, 10.297, 13.448], [5.449, 10.062, 16.181], [8.657, 0.185, 14.729], [1.137, 3.737, 18.62], [10.412, 5.93, 17.323], [8.078, 6.241, 16.157], [9.968, 1.594, 10.667], [3.741, 2.468, 20.28]]}, "structure_after_r2SCAN": {"cell_angstrom": [10.5, 10.5, 29.0], "elements": "O O Si O O Si O O O O Si Si O Si O O Si Si Si O Si O O O Si Si O O O O Si Si O O O O Si O O O O O Si O Si Si O Si O O O O Si O O O O O O O O Si O Si Si Si O O Si O O O O O Hf O O O O O O Hf Hf Hf Hf O Hf Hf O O O O O O O Hf O Hf O O O O O O Hf O Hf Hf O O Hf O Hf O O O O O Hf Hf Hf O O Hf O O O Hf O O O Hf Hf O O Hf O O O O Hf Hf O O O O Ac Ac Ac Ac O O O O Ga Ac Ga O O O Ac O O O", "tags": "10011100110111100111001010010100011010000001010000110001011001111111010121122121211112211111222221211221122211222122111111112222111221221211222211111111111111111111", "positions_angstrom": [[8.537, 7.131, 10.584], [4.109, 6.675, 7.168], [1.584, 4.051, 7.692], [3.818, 0.976, 17.595], [6.425, 7.588, 12.195], [2.382, 5.546, 10.359], [2.352, 7.379, 5.415], [8.678, 5.124, 7.309], [2.581, 1.658, 9.658], [5.456, 3.189, 9.634], [1.629, 8.667, 6.136], [7.443, 6.492, 11.619], [0.159, 4.997, 13.698], [1.65, 8.528, 9.358], [7.25, 1.981, 11.094], [1.655, 8.47, 7.762], [7.398, 9.168, 8.225], [1.897, 5.166, 13.586], [9.214, 4.503, 13.125], [4.813, 2.522, 12.011], [3.836, 0.393, 5.993], [2.869, 3.189, 7.224], [2.851, 6.516, 13.398], [0.127, 3.354, 7.527], [4.655, 0.387, 14.678], [7.943, 5.652, 5.945], [7.91, 9.407, 5.125], [0.157, 8.784, 9.947], [6.96, 10.434, 7.304], [2.181, 7.128, 10.025], [5.672, 6.67, 7.588], [6.789, 10.482, 5.684], [5.194, 10.15, 5.443], [2.88, 9.58, 9.718], [5.17, 10.358, 13.243], [5.534, 3.272, 6.35], [9.123, 8.687, 10.568], [0.074, 8.82, 5.648], [6.182, 8.06, 8.284], [6.534, 6.389, 6.257], [7.602, 4.289, 5.072], [2.514, 9.981, 5.742], [3.943, 3.288, 5.994], [5.016, 0.627, 10.058], [9.007, 8.393, 5.85], [1.66, 9.614, 15.01], [3.984, 0.674, 7.599], [2.973, 6.073, 6.162], [8.116, 2.613, 6.975], [3.692, 1.853, 5.24], [6.538, 5.204, 11.079], [1.764, 4.489, 9.276], [9.042, 3.619, 7.823], [3.614, 4.779, 5.34], [7.008, 1.477, 5.039], [0.702, 10.404, 16.038], [8.846, 6.849, 5.298], [1.676, 5.093, 11.724], [8.241, 5.792, 12.864], [8.65, 8.45, 7.449], [5.913, 5.393, 8.556], [3.593, 0.553, 9.196], [8.696, 3.377, 9.356], [8.77, 2.491, 10.728], [5.635, 2.0, 10.75], [5.45, 4.757, 9.94], [9.097, 9.196, 12.087], [4.013, 5.371, 10.436], [7.038, 2.917, 5.809], [8.019, 9.514, 9.667], [1.665, 5.462, 6.914], [9.389, 3.693, 11.721], [0.454, 6.095, 23.351], [9.038, 4.314, 17.754], [2.788, 4.527, 19.087], [8.094, 7.836, 21.342], [5.374, 0.841, 21.537], [5.056, 5.528, 15.486], [8.138, 2.585, 23.296], [4.164, 9.564, 19.57], [0.448, 2.595, 23.356], [5.461, 9.551, 17.761], [3.019, 7.717, 19.1], [10.504, 9.884, 17.918], [6.484, 6.069, 16.82], [0.447, 9.598, 23.357], [6.846, 4.336, 22.924], [8.197, 7.842, 19.152], [9.355, 9.682, 19.702], [1.041, 1.218, 18.512], [6.48, 4.111, 17.517], [9.579, 8.109, 17.626], [8.094, 4.334, 21.338], [8.138, 9.582, 23.302], [5.373, 4.341, 21.534], [1.596, 7.846, 22.928], [0.123, 0.843, 21.54], [2.781, 0.633, 19.227], [2.844, 7.852, 21.341], [3.802, 3.933, 17.503], [6.364, 0.919, 17.822], [8.094, 0.833, 21.344], [5.373, 7.844, 21.536], [9.165, 2.573, 19.738], [5.268, 2.589, 18.134], [0.121, 7.846, 21.541], [4.258, 2.592, 21.823], [6.844, 7.837, 22.927], [8.37, 3.455, 14.068], [4.773, 1.993, 14.988], [1.594, 0.846, 22.931], [8.143, 6.08, 23.297], [9.509, 2.59, 21.825], [2.015, 5.331, 15.34], [5.697, 2.589, 23.351], [2.889, 9.597, 23.301], [2.666, 3.7, 13.573], [9.05, 0.849, 17.689], [7.784, 4.438, 19.26], [3.49, 6.886, 15.468], [10.135, 2.634, 17.966], [1.709, 9.302, 18.855], [4.04, 6.054, 19.727], [7.776, 0.83, 19.287], [2.845, 4.344, 21.338], [2.894, 6.096, 23.292], [2.892, 2.599, 23.3], [9.511, 6.09, 21.825], [4.113, 7.839, 17.372], [10.378, 2.742, 15.954], [4.723, 7.98, 14.421], [9.507, 9.593, 21.828], [6.843, 0.836, 22.928], [6.886, 6.265, 18.856], [5.701, 6.09, 23.348], [4.261, 6.093, 21.819], [9.224, 6.123, 19.74], [0.123, 4.341, 21.54], [1.836, 6.304, 18.408], [6.771, 8.169, 17.034], [1.599, 4.344, 22.926], [4.257, 9.593, 21.826], [5.696, 9.589, 23.354], [2.844, 0.85, 21.344], [6.847, 9.448, 19.296], [1.895, 8.154, 15.654], [5.686, 3.815, 13.79], [1.51, 2.53, 11.546], [2.37, 2.634, 15.864], [7.176, 8.719, 14.53], [3.028, 10.562, 14.846], [6.631, 2.66, 19.629], [1.098, 9.444, 13.488], [0.298, 1.596, 13.427], [9.41, 1.954, 14.659], [4.097, 8.43, 12.246], [10.061, 10.409, 13.062], [5.548, 10.1, 15.768], [8.683, 0.284, 14.334], [1.23, 3.818, 18.054], [10.453, 5.955, 16.7], [8.01, 6.244, 15.689], [9.888, 1.368, 10.776], [3.807, 2.571, 19.686]]}, "run_times": ["melt and quench of 2 cells with the learned potential PET-MAD, 64 runs (164 atoms): 3,773 to 7,438 s each on 4 vCPUs (AMD EPYC).", "r²SCAN relaxation, 128 runs (164 atoms): 340 to 8,489 s each on 16 vCPUs (AMD EPYC, Intel Xeon).", "HSE06 single point, 4 runs (164 atoms): 819 to 1,460 s each on 16 vCPUs (AMD EPYC)."]}